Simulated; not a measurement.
{"subject": "Diffusion of one Ru adatom on Mo(110) with Al in a quarter of its top layer", "series": ["Adatoms on Mo(110) with Al in a quarter of its top layer, in which the adatom changes", "Ru adatoms on Mo(110), with a solute in a quarter of its top layer, in which the solute changes"], "substrate": "The cell has Al₄Mo₆₀ and one adatom, in 10.89 × 10.89 Å at 109°, and is 22.2 Å high. It was cut from the bcc crystal (a = 3.143 Å in r²SCAN+rVV10), with close-packed rows along x, and its lowest 32 atoms are held. The added element's arrangement is a chosen model, p(2×2), and wasn't compared with others, such as mixed, clustered or misfitted ones. The clean slab was relaxed in each semilocal method, also from one random shake, which found nothing lower by over 0.02 eV. No other reconstruction was tried, whatever the real face does.", "method": {"r²SCAN+rVV10": "Plane-wave PAW in the DFT code, with a cutoff of 450 eV (the middle of a smooth one), 3 × 3 k-points centred on Γ, Gaussian smearing of 0.15 eV extrapolated to zero, and a dipole correction. Spin is collinear, with a free moment. Each site and saddle is converged to 0.03 eV/Å on DFT's own forces, and each saddle's DFT curvature along its path is negative or nearly zero, unless a doubt says otherwise. Forces had an SCF tolerance of 1e-6 eV an atom, which is looser than the default. Each energy had the default, and the program's search for lower electronic states.", "PBEsol": "Converged in the same way at its own lattice constant (-0.4%), with a cutoff of 420 eV. Its points began at r²SCAN+rVV10's, and it had no search of its own for other sites or paths.", "RPBE": "Converged in the same way at its own lattice constant (+1.0%), with a cutoff of 420 eV. Its points began at r²SCAN+rVV10's, and it had no search of its own for other sites or paths.", "search": "The learned potential PET-MAD-S v1.6.0, corrected to this case's 19 r²SCAN+rVV10 points, proposed the structures. From 14 unlike places it found 2 sites and traced 4 paths between sites, and 5 exchanges with one surface atom, of which DFT followed the lowest if it came within about 0.6 eV of the hops. Every energy here is DFT's, but which sites a saddle joins, and the stability of each point in other directions, rest on that corrected potential. An exchange that DFT didn't follow can still end far below the adatom's lowest site.", "left_out": "The energies have no zero-point or thermal part, and no spin–orbit coupling. The cell is neutral, and the surface has no defects but those named."}, "known_errors": ["No measurement on a strained, capped, alloyed or partly covered metal was compared. Against 87 measured barriers on flat faces, mostly of metals, r²SCAN+rVV10's median error is 26% (0.08 eV), more often too high than too low, which misses our mark of 20%. Between cases that share an adatom or a substrate and differ by over 0.1 eV, it has the right order in 169 of 186 pairs, with a mean error of 47% of the mean difference. The measurements have errors too, and those of different laboratories sometimes differ severalfold. On the 67 that all three have, the median errors are 25% in r²SCAN+rVV10, 26% in PBEsol and 19% in RPBE.", "Against 26 measured adsorption energies of metal atoms, nearly all on metals, r²SCAN+rVV10's median error is 26% (0.53 eV; always guessing the measured median gives 15%), and it binds too strongly in 21. That misses our mark of 10%.", "A harder search from other starts, begun on another potential, was made for 24 random cases of this sort. It changed none of 31 barriers by over 0.03 eV, and 2 more had a value in only one of the searches. Rearranged structures are only met by chance, and it met one over 0.1 eV below the usual search's lowest in 1 of those cases. In one its lowest site was 1.6 eV (20%) higher.", "In 15 random cases on flat metals, two more layers with a finer k-mesh and more vacuum changed barriers by a mean of 0.01 eV (2% of their mean size) and at most 0.03 eV, and adsorption energies by a mean of 0.04 eV (1% or less of their mean size) and at most 0.14 eV. In 1 case the larger cell gave no barrier. In one more the two cells' lowest sites were unlike structures, 2.8 eV apart.", "In 11 random cases on flat metals, a wider cell changed barriers by a mean of 0.01 eV (3% of their mean size) and at most 0.07 eV, and adsorption energies by a mean of 0.04 eV (1% of their mean size) and at most 0.11 eV. In one more the two cells' lowest sites were unlike structures, 1.1 eV apart."], "meanings": "An adsorption energy is from the clean slab and the free atom, and is negative where the atom binds. A barrier for hopping is the highest saddle on the lowest route that was found from the adatom's lowest site to a copy of it, less that site's energy. A structure counts as rearranged, and not as a site, if an atom of the slab has left its place, or if the adatom lies over 2 Å below where it would touch the slab from above (by covalent radii).", "energies_eV": {"barrier for hopping, in the easiest direction": {"r²SCAN+rVV10": 0.952, "PBEsol": 1.014, "RPBE": 0.885}, "adsorption energy": {"r²SCAN+rVV10": -5.911, "PBEsol": -6.934, "RPBE": -5.495}}, "agreement_between_methods": ["The barrier for hopping spans 0.129 eV among these 3 methods, or 14% of their mean size.", "The adsorption energy spans 1.439 eV among these 3 methods, or 24% of their mean size.", "They agree on the sign of each energy that more than one of them gives."], "rates_per_second": {"about": "At 25, 100, 250 and 400 °C, for crossing one copy of that saddle from the site that its barrier counts from, by transition-state theory with no tunnelling or recrossing. Every method takes r²SCAN+rVV10's prefactors, which treat the adatom alone, on a held slab, as a quantum harmonic oscillator. The prefactors haven't been checked against measurements, and an error of 0.1 eV in a barrier changes a rate 49-fold at 25 °C and 5.6-fold at 400 °C.", "hopping, in the easiest direction": {"prefactor": "1.6e12, 1.6e12, 1.6e12, 1.6e12 (from vibrations of 2.1, 3.6 and 6.4 THz at the site, and 4.4 and 6.9 THz across the saddle)", "r²SCAN+rVV10": "1.3e-4, 2.3e-1, 1.1e3, 1.2e5", "PBEsol": "1.2e-5, 3.3e-2, 2.8e2, 4.2e4", "RPBE": "1.8e-3, 1.8e0, 4.9e3, 3.9e5", "fastest_over_slowest": "1.5e2, 55, 17, 9.2"}}, "routes_in_r²SCAN+rVV10": {"barrier for hopping, in the easiest direction": "Routes of this height span the whole plane. On the corrected potential one of them has 2 moves, of 2.7 and 2.7 Å, and advances by (-5.5, 0.0) Å."}, "sites_and_saddles_in_r²SCAN+rVV10": {"lowest site": {"place": "a long bridge (the lattice's own site)", "nearest_neighbours_A": "2 Mo at 2.36, 1 Al at 2.65, 1 Mo at 2.80", "height_over_the_clean_slab's_outermost_atom_A": 1.54, "most_displaced_atom_of_the_slab": "Mo, by 0.11 Å", "adatom's_Bader_charge_e": -0.95, "adatom's_Hirshfeld_moment_muB": 0.0, "change_in_the_work_function_eV": -0.25, "atoms_around_the_adatom_A": "Ru 0.00 0.00 0.00; Mo -0.96 -1.37 -1.67; Mo 0.97 1.36 -1.67; Al 1.81 -1.28 -1.46; Mo -1.83 1.29 -1.68; Mo 0.04 -0.03 -3.81; Al 0.01 3.89 -1.54; Al -3.66 -1.31 -1.54"}, "saddle of the hop": {"energy_over_the_lowest_site_eV": 0.952, "place": "a short bridge", "nearest_neighbours_A": "1 Mo at 2.21, 1 Al at 2.33", "height_over_the_clean_slab's_outermost_atom_A": 1.61, "most_displaced_atom_of_the_slab": "Al, by 0.24 Å", "adatom's_Bader_charge_e": -0.99, "adatom's_Hirshfeld_moment_muB": 0.0, "change_in_the_work_function_eV": -0.23, "adatom's_rough_share_of_the_motion_along_the_path": 0.91, "atoms_around_the_adatom_A": "Ru 0.00 0.00 0.00; Mo -1.39 0.07 -1.72; Al 1.55 0.10 -1.74; Mo -0.44 -2.46 -1.74; Mo 0.44 2.59 -1.70; Mo 2.28 -2.49 -1.76; Mo -2.29 2.65 -1.78; Mo 0.42 -1.20 -3.91; Mo -0.40 1.36 -3.89"}, "other site 1": {"energy_over_the_lowest_site_eV": 0.208, "place": "a long bridge (the lattice's own site)", "nearest_neighbours_A": "1 Mo at 2.38, 1 Al at 2.41, 2 Mo at 2.58", "height_over_the_clean_slab's_outermost_atom_A": 1.42, "most_displaced_atom_of_the_slab": "Al, by 0.31 Å", "adatom's_Bader_charge_e": -1.09, "adatom's_Hirshfeld_moment_muB": 0.0, "change_in_the_work_function_eV": -0.21, "atoms_around_the_adatom_A": "Ru 0.00 0.00 0.00; Mo -1.03 -1.45 -1.58; Al 1.09 1.54 -1.49; Mo 1.74 -1.16 -1.51; Mo -1.68 1.25 -1.51; Mo 0.00 0.00 -3.72"}}, "clean_surface": {"work_function_eV": {"r²SCAN+rVV10": 4.62, "PBEsol": 4.61, "RPBE": 4.35}, "top_layer's_d_band_centre_from_the_Fermi_level_eV": {"r²SCAN+rVV10": {"Mo": -0.09}}}, "free_atom": {"moment_muB": {"r²SCAN+rVV10": 4.0, "PBEsol": 4.0, "RPBE": 4.0}}, "run_times": ["r²SCAN+rVV10 relaxation of a bulk metal in the DFT code (1 atoms): 9 s on 8 vCPUs (AMD EPYC).", "r²SCAN+rVV10 relaxation of a clean slab (64 atoms): 417 s on 16 vCPUs (AMD EPYC).", "search for sites and paths on the learned potential PET-MAD-S v1.6.0 (65 atoms): 466 s on 8 vCPUs (AMD EPYC).", "r²SCAN+rVV10 single points that steer the search in the DFT code, 6 runs (65 atoms): 248 to 865 s each on 16 vCPUs (AMD EPYC, Intel Xeon).", "search for sites and paths on the learned potential PET-MAD-S v1.6.0, corrected to the DFT points so far, 3 runs (65 atoms): 212 to 358 s each on 8 vCPUs (AMD EPYC, Intel Xeon).", "r²SCAN+rVV10 points that settle a minimum, and its search for lower states, in the DFT code, 2 runs (65 atoms): 583 to 1,515 s each on 16 vCPUs (AMD EPYC, Intel Xeon).", "r²SCAN+rVV10 points that settle a saddle, and its search for lower states, in the DFT code (65 atoms): 2,943 s on 16 vCPUs (Intel Xeon).", "r²SCAN+rVV10 single point of a clean slab, with the search for lower states, in the DFT code (64 atoms): 338 s on 16 vCPUs (AMD EPYC).", "r²SCAN+rVV10 states of a free atom in the DFT code (1 atoms): 40 s on 8 vCPUs (AMD EPYC).", "r²SCAN+rVV10 single points for the adatom's vibrations in the DFT code, 2 runs (65 atoms): 326 to 448 s each on 16 vCPUs (Intel Xeon, Intel Xeon 6975P-C).", "PBEsol relaxation of a bulk metal in the DFT code (1 atoms): 7 s on 8 vCPUs (AMD EPYC).", "PBEsol relaxation of a clean slab, 2 runs (64 atoms): 24 to 347 s each on 16 vCPUs (AMD EPYC).", "PBEsol single point of a clean slab, with the search for lower states, in the DFT code (64 atoms): 160 s on 16 vCPUs (AMD EPYC).", "PBEsol states of a free atom in the DFT code (1 atoms): 14 s on 8 vCPUs (AMD EPYC).", "PBEsol points that settle a minimum, and its search for lower states, in the DFT code, 2 runs (65 atoms): 496 to 713 s each on 16 vCPUs (Intel Xeon).", "PBEsol points that settle a saddle, and its search for lower states, in the DFT code (65 atoms): 638 s on 16 vCPUs (Intel Xeon).", "RPBE relaxation of a bulk metal in the DFT code (1 atoms): 7 s on 8 vCPUs (AMD EPYC).", "RPBE relaxation of a clean slab, 2 runs (64 atoms): 19 to 260 s each on 16 vCPUs (AMD EPYC).", "RPBE single point of a clean slab, with the search for lower states, in the DFT code (64 atoms): 181 s on 16 vCPUs (AMD EPYC).", "RPBE states of a free atom in the DFT code (1 atoms): 16 s on 8 vCPUs (AMD EPYC).", "RPBE points that settle a minimum, and its search for lower states, in the DFT code, 2 runs (65 atoms): 335 to 474 s each on 16 vCPUs (AMD EPYC, Intel Xeon).", "RPBE points that settle a saddle, and its search for lower states, in the DFT code (65 atoms): 788 s on 16 vCPUs (AMD EPYC)."]}